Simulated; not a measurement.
{"formula": "La8CoIrPt2", "space_group": "P2/m", "property": "plasma frequency and Fermi velocity", "method": {"name": "r²SCAN", "program": "The DFT code and BoltzTraP2 26.3.1", "known_error": "In our tests on 28 metals, its plasma frequencies missed the measured ones by 13% in the median and were mostly too high, most of all in the magnets Fe and FeSn, at 1.7 and 2.6 times the measured."}, "notes": ["BoltzTraP2 interpolated the bands from 1146 irreducible k-points. The sums over the Fermi surface are at 300 K, without spin–orbit coupling. The plasma frequency is Drude's, unscreened. All electrons are taken to have one mean free path λ, which isn't calculated. Correlations that make electrons heavier are left out.", "The remaining notes are on the crystal's structure and ground state.", "r²SCAN puts the magnetic metals Cr, Fe and Co too low in energy beside many of their compounds, so one that has been made can seem unstable, most of all where that element is among its competing phases."], "structure": {"cell": {"a": 6.477, "b": 8.661, "c": 6.955, "beta": 91.5}, "sites": [["La", "2m", 0.3714, 0, 0.2486], ["La", "2n", 0.3772, 0.5, 0.2497], ["La", "4o", 0.1277, 0.2411, 0.7765], ["Co", "1a", 0, 0, 0], ["Ir", "1b", 0, 0.5, 0], ["Pt", "2l", 0.5, 0.2494, 0.5]], "relaxed_in": "r²SCAN", "starting_structure": "a calculated one from the Alexandria database"}, "values": {"plasma_frequency_eV": 2.46, "rms_fermi_velocity_1e5_m_per_s": 3.32, "resistivity_times_mean_free_path_1e-16_ohm_m2": 29.1, "lowest_plasma_frequency_eV": 2.07, "highest_plasma_frequency_eV": 3.07, "resistivity_times_mean_free_path_along_best_axis_1e-16_ohm_m2": 19.2, "resistivity_times_mean_free_path_along_worst_axis_1e-16_ohm_m2": 39.5}, "ground_state": {"method": "r²SCAN", "program": "dft", "energy_above_hull_meV_per_atom": 79, "magnetic_order": "none"}, "notes_on_the_results": {"notes": ["The plasma frequency is 3.07 eV at 12° from the normal to the bc plane, 2.10 at 12° from c and 2.07 along b, with a root mean square of 2.46. On their own k-mesh, these sums have 0.68 states per eV and atom at the Fermi level.", "The resistivity times λ is 19.2 × 10⁻¹⁶ Ω m² at 15° from the normal to the bc plane, 39.1 at 15° from c and 39.5 along b, with a harmonic mean of 29.1."]}, "run_times": {"this_property": ["r²SCAN single point with band energies, 8 runs (12 atoms, 108 k-points): from 18 s (bands at 65 k-points) to 63 s (bands at 573 k-points) on 16 vCPUs, summing to 4.5 min.", "BoltzTraP2, band interpolation and Boltzmann transport, 4 runs (12 atoms, 9 bands): from 3 s (65 irreducible k-points) to 9 s (1,146 irreducible k-points) on 4 vCPUs (Intel Xeon), summing to 24 s.", "Together these used 74 vCPU-minutes."]}}